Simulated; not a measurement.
{"formula": "Tl2Sc2USe6", "space_group": "C2/m", "property": "band gap", "method": {"name": "HSE06, without phonons or spin–orbit coupling", "program": "dft", "known_error": "We have no test on such magnets, and in our tests on four magnetic dioxides of actinides HSE06 missed the measured gap by 0.3 eV on average."}, "notes": ["The least direct gap is taken within one spin.", "Spin–orbit coupling, which is left out, splits a partly filled f shell, and may change this gap markedly.", "Coordinates of k are in the reciprocal axes of the conventional cell.", "The remaining notes are on the crystal's structure and ground state.", "A partly filled 5f shell has several states in r²SCAN, and a calculation can end in one that is up to 0.1 eV per atom above the lowest, with another gap and another ranking of the magnetic orders.", "The ground state's moments on uranium are the spins alone, without the orbital moments that spin–orbit coupling brings. The real moments on uranium, and their order, may be quite different, or they may vanish.", "r²SCAN puts the filled 5f levels of uranium too high and the empty ones too low, so the real gap may be much wider than r²SCAN's.", "r²SCAN+rVV10 can choose the wrong magnetic order, or give one to a crystal that really has none."], "caution": "The crystal's structure or ground state is in some doubt; see the notes after the results.", "structure": {"cell": {"a": 6.858, "b": 12.006, "c": 8.03, "beta": 106.51}, "sites": [["Tl", "4g", 0, 0.1631, 0], ["Sc", "4h", 0, 0.3319, 0.5], ["U", "2c", 0, 0, 0.5], ["Se", "4i", 0.2806, 0, 0.3016], ["Se", "8j", 0.2372, 0.1723, 0.6988]], "relaxed_in": "r²SCAN+rVV10", "starting_structure": "a calculated one from the Alexandria database"}, "values": {"band_gap_eV": 1.74, "gap_type": "between opposite spins", "valence_top_at": "zone-boundary point k = (0, 0, 0.5)", "conduction_bottom_at": "zone-boundary point k = (0, 1, 0.5)", "least_direct_gap_eV": 2.14, "least_direct_gap_at": "zone-boundary point k = (0, 1, 0.5)", "band_gap_with_spin_orbit_eV": null}, "ground_state": {"method": "r²SCAN+rVV10", "program": "dft", "energy_above_hull_meV_per_atom": 16, "band_gap_eV": 0.63, "band_gap_with_spin_orbit_eV": 0.55, "magnetic_order": "ferromagnetic", "kind_of_order_is_decided_in_this_method": false}, "notes_on_the_results": {"notes": ["The valence top is in the minority spin, and the conduction bottom in the other.", "HSE06 with spin–orbit coupling isn't set up here for magnets. The change that the coupling makes in r²SCAN+rVV10 would leave a gap of 1.66 eV, but what it does to this partly filled shell there needn't hold in HSE06.", "The remaining notes are on the crystal's structure and ground state.", "The magnetic order is undecided, since the lowest states are too close to rank with confidence.", "The gap depends on the order: in r²SCAN+rVV10 and on the same k-points, another state, with opposed spins and no net moment, has a gap that is 0.15 eV wider.", "A distortion to a lower symmetry strains the crystal by up to 0.4%, which is averaged out in the structure that is given."]}, "run_times": {"this_property": ["HSE06 single point with band energies, with its SCF unconverged, 2 runs (11 atoms, 3×3×3 k-mesh, bands at 8 k-points, spin-polarised): 76 s to 2.2 min each on 16 vCPUs.", "PBEsol+U single point, 2 runs (11 atoms, 12 k-points, spin-polarised): 23 s to 4.4 min each on 4 vCPUs (Intel Xeon).", "PBEsol+U search for the lowest filling of the orbitals (11 atoms, 12 k-points, spin-polarised, light settings): 4.6 min on 4 vCPUs (Intel Xeon).", "HSE06 single point with band energies (11 atoms, 3×3×3 k-mesh, bands at 8 k-points, spin-polarised): 87 min on 16 vCPUs (Intel Xeon).", "Together these used 25 vCPU-hours."]}}